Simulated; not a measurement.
{"formula": "Na2In2GeS6", "space_group": "Cc", "property": "relaxed structure and ground state", "method": {"name": "AM05", "program": "VASP 6.6.1", "in_general": "The crystal is relaxed with density functional theory in VASP, a plane-wave PAW code, using AM05, a GGA functional, with spin. DFT starts from a learned potential's guess (PET-MAD or PET-OMat) where that lies near the starting structure, and from the starting structure too where the guess goes far. A few collinear magnetic orders are tried wherever a moment survives, and the relaxation keeps the starting symmetry unless such an order lowers it. All this is at 0 K, for perfectly ordered crystals, without zero-point energy, spin–orbit coupling, a Hubbard U or long-range dispersion forces. VASP gives the energies, forces and stresses, and our own optimiser moves the atoms and the cell, with the stress corrected for the finite cutoff."}, "structure": {"cell": {"a": 12.115, "b": 8.055, "c": 12.416, "beta": 108.24}, "sites": [["Na", "4a", 0, 0.0711, 0], ["Na", "4a", 0.2222, 0.2899, 0.6798], ["In", "4a", 0.0441, 0.4166, 0.3174], ["In", "4a", 0.3644, 0.0541, 0.0152], ["Ge", "4a", 0.2989, 0.2153, 0.2586], ["S", "4a", 0.0241, 0.2803, 0.4867], ["S", "4a", 0.2234, -0.0017, 0.8225], ["S", "4a", 0.2249, 0.2314, 0.0725], ["S", "4a", 0.2551, 0.4471, 0.3362], ["S", "4a", 0.4241, 0.1959, 0.6334], ["S", "4a", 0.4917, 0.2177, 0.3099]], "relaxed_in": "AM05", "starting_structure": "a measured one from the Crystallography Open Database", "before_relaxation": {"space_group": "Cc", "cell": {"a": 12.165, "b": 7.821, "c": 12.236, "beta": 108.66}, "sites": [["Na", "4a", 0, 0.0716, 0], ["Na", "4a", 0.2191, 0.316, 0.6571], ["In", "4a", 0.0347, 0.4207, 0.3075], ["In", "4a", 0.3517, 0.0651, 0.0025], ["Ge", "4a", 0.2895, 0.2224, 0.2519], ["S", "4a", 0.0154, 0.2778, 0.4767], ["S", "4a", 0.2127, 0.0024, 0.807], ["S", "4a", 0.2176, 0.2513, 0.0634], ["S", "4a", 0.2451, 0.4546, 0.3344], ["S", "4a", 0.4148, 0.1922, 0.6213], ["S", "4a", 0.4804, 0.2276, 0.3013]]}}, "values": {"volume_Å3_per_atom": 26.16, "density_g_per_cm3": 3.12, "band_gap_eV": 2.39, "least_direct_gap_eV": 2.39, "magnetic_order": "none"}, "measured": ["Measured at an unlisted temperature: a = 12.165 Å, b = 7.821 Å, c = 12.236 Å and β = 108.66° (Yohannan and Vidyasagar, Journal of Solid State Chemistry, 2016; COD 1561503). The relaxed volume is 4.3% larger. In the measured cell, the relaxed fractional coordinates put every atom within 0.28 Å of its measured place."], "notes_on_the_results": {"notes": ["Relaxed Na₂In₂GeS₆: space group Cc, 22 atoms in the primitive cell, 26.16 Å³ per atom, 3.12 g/cm³", "Neighbours: Na1 has 5 S at 2.84 to 3.03 Å [distorted NaS₅ trigonal bipyramid]. Na2 has 4 S at 2.79 to 2.94 Å [NaS₄, with angles of 94 to 120°]. In1 and In2 have 4 S at 2.45 to 2.51 Å [InS₄ tetrahedron, angles 93 to 116°]. Ge has 4 S (2 at 2.21, 1 at 2.22 and 1 at 2.24 Å) [GeS₄ tetrahedron, angles 104 to 115°]. S1 and S5 have 2 In at 2.45 to 2.46 Å (100 to 103° apart) and 2 Na at 2.79 to 2.86 Å. S2, S3 and S6 have 1 Ge at 2.21 to 2.22 Å, 1 In at 2.48 to 2.51 Å (Ge–S–In 100 to 104°) and 1 Na at 2.89 to 2.94 Å. S4 has 1 Ge at 2.24 Å, 1 In at 2.51 Å (Ge–S–In 105°) and 2 Na at 2.82 and 3.03 Å. The shortest In–Ge distance is 3.60 Å, Na–Ge 3.65 Å, In–In 3.76 Å and Na–In 3.93 Å.", "DFT ends in this structure both from the starting structure and from a learned potential's guess.", "Elemental S couldn't be calculated in AM05, so there is no formation energy.", "Magnetism: no moments survive from a start with parallel spins.", "Band gap (AM05): 2.39 eV, direct, at Γ."]}, "run_times": {"this_calculation": ["The learned potential PET-MAD, first guess at the structure, which DFT may not use (22 atoms): 15 s on 4 vCPUs (AMD EPYC).", "VASP, AM05 single point, 3 runs (22 atoms): from 73 s (15 k-points, spin-polarised, light settings) to 5.2 min (48 k-points) on 32 vCPUs, summing to 7.7 min.", "The learned potential PET-OMat, finite-difference Hessian to precondition DFT's relaxation, 2 runs (22 atoms): 9 to 10 s each on 4 vCPUs (AMD EPYC).", "VASP, AM05 relaxation, 2 runs (22 atoms): 2.8 min (15 k-points, 3 steps) and 3.5 min (9 k-points, 5 steps) on 32 vCPUs (AMD EPYC).", "VASP, AM05 single point with band energies (22 atoms, 18 k-points, bands at 55 k-points): 4.8 min on 32 vCPUs (AMD EPYC).", "Together these used 10 vCPU-hours."]}}